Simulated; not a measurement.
{"formula": "CsYIn2Cl6", "space_group": "R3", "property": "spin–orbit splittings at the band edges", "method": {"name": "r²SCAN with spin–orbit coupling", "program": "dft", "known_error": "In our tests on 11 semiconductors with no atom heavier than tellurium, r²SCAN's split-off energies were typically 5% under the measured ones (in Carrier and Wei, arXiv:cond-mat/0403409), while its gaps are usually too narrow, and its spin splittings have had only one test against measurement (Sakano et al., arXiv:1205.3005)."}, "notes": ["The bands, and so the gap, were made self-consistent with spin–orbit coupling, with no atom moved.", "Coordinates of k are in the reciprocal axes of the conventional cell.", "The remaining notes are on the crystal's structure and ground state.", "The gap of a halide in r²SCAN+rVV10 is typically 25 to 35% too narrow, by our tests."], "caution": "The crystal's structure or ground state is in some doubt; see the notes after the results.", "values": {"r²SCAN_gap_without_the_coupling_eV": 3.79, "r²SCAN_gap_with_the_coupling_eV": 3.72, "valence_top_at": "zone-boundary point k = (0, 0, 1.5)", "conduction_bottom_at": "near k = (0.56, −0.4, 0.86)", "valence_spin_splitting_meV": 0, "valence_spin_splitting_coefficient_α_eV_Å": "under 0.05", "conduction_spin_splitting_meV": 63}, "structure": {"cell": {"a": 8.041, "c": 17.636}, "sites": [["Cs", "3a", 0, 0, 0], ["Y", "3a", 0, 0, 0.4634], ["In", "3a", 0, 0, 0.2389], ["In", "3a", 0, 0, 0.7594], ["Cl", "9b", 0.0532, 0.3039, 0.5379], ["Cl", "9b", 0.0333, 0.7688, 0.3626]], "relaxed_in": "r²SCAN+rVV10", "starting_structure": "a calculated one from the Alexandria database"}, "ground_state": {"method": "r²SCAN+rVV10", "program": "dft", "energy_above_hull_meV_per_atom": 73, "magnetic_order": "none"}, "notes_on_the_results": {"notes": ["Without the coupling, neither edge is a threefold level that lies clear of the other bands, so no split-off energy is given.", "Spins at the valence edge: the band's two branches lie within 1 meV of each other. Near the zone-boundary point k = (0, 0, 1.5) they have no splitting that is linear in k, or one with a coefficient under 0.05 eV Å. The fit gives about 0.032, which is too small to be resolved here.", "Spins at the conduction edge: the band's two branches lie 63 meV apart. The edge lies 0.140 Å⁻¹ from the zone-boundary point k = (0, 0.5, 1), where time reversal makes them meet, and 38 meV lower than the band there. The mean of the two branches is lower at the edge too, and without the coupling the edge already lies 0.11 Å⁻¹ from that point. So it has been moved by something besides the splitting, and no linear coefficient describes it. Close to that point the band's branches part by 2αk, with α of 0.35 eV Å roughly along [3 2 1] and 0.07 across it, which doesn't count as the edge's.", "The remaining notes are on the crystal's structure and ground state.", "The crystal's relaxation moved far from the starting structure."]}, "run_times": {"this_property": ["r²SCAN single point, 2 runs (10 atoms): 11 s (3×3×3 k-mesh) and 21 s (5×5×5 k-mesh) on 4 vCPUs (Intel Xeon).", "r²SCAN single point with band energies, 3 runs (10 atoms, 3×3×3 k-mesh): from 16 s (bands at 15 k-points) to 29 s (bands at 48 k-points) on 4 vCPUs (Intel Xeon), summing to 66 s.", "r²SCAN+SOC single point with band energies (10 atoms, 3×3×3 k-mesh, with a search for the band edges over many further k-points): 30 s on 16 vCPUs (Intel Xeon).", "Together these used 15 vCPU-minutes."]}}